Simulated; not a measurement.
{"material": "bilayer Ge₂Bi₂Te₅", "family": "van der Waals bilayers", "design": {"layer": "Ge2Bi2Te5"}, "method": "The DFT code. r²SCAN+rVV10 with PAW at 500 eV (700 eV for the lattice) and 0.1 eV of Gaussian smearing, on two layers in about 14 Å or more of vacuum. The lattice and atoms are relaxed, and again with the layers pressed up to 1.2 Å closer, and the lower minimum is kept. Then one layer is moved in steps of 0.1 to 0.25 Å, and the planes of atoms are nudged. Band gaps are found on a k-mesh, where any spin–orbit shift is r²SCAN's, and any shift to HSE06 is interpolated from a mesh that may be coarser.", "check_against_measurements": {"summary": "Against the shear modes of few-layer graphene, hBN and 18 stacks of chalcogenides, measured by Raman scattering or pump and probe, the mean shear stiffness was 38% off in a change between two of them, and it met the check's bar only without Bi₂Te₃ (Zhao et al., 2014), which had been set aside beforehand. It was too low in every case, and by 26 to 62% in the tellurides, among them MnBi₂Te₄ (Bartram et al., 2022), the only magnet or ternary, and one crystal's softer direction was threefold off (Froehlicher et al., 2017). Against breathing modes the normal stiffness was too low in 17 of 20 crystals, and most of its error is from Bi₂Te₃ and MnBi₂Te₄, whose measurements others contradict. The gap was 0.15 Å wider on average than 26 bulk crystals' (Crystallography Open Database), or 0.08 Å without the four whose outermost atoms are pnictogens. The work of separation missed its bar, and at 0.19 J/m² off in a change did no better than predicting none.", "properties": {"shear stiffness": {"bar": "met", "least_change_taken_as_resolved": "40%"}, "normal stiffness": {"bar": "missed, with an error in a change of 76% on all 20 crystals, against a bar of 28%, and 104% for predicting no change", "least_change_taken_as_resolved": "80%"}, "gap between the layers": {"bar": "missed, with an error in a change of 0.33 Å, against a bar of 0.15, and 0.64 for predicting no change", "least_change_taken_as_resolved": "0.35 Å"}}, "failed": {"work of separation": "an error in a change of 0.19 J/m², against a bar of 0.10 and 0.19 for predicting no change"}}, "no_result": "The stack is not at a minimum: its energy falls as some of its planes move.", "run_times": ["r²SCAN+rVV10 relaxation of the lattice in the DFT code, 2 runs (18 atoms): 321 to 474 s each on 16 vCPUs (AMD EPYC, Intel Xeon).", "r²SCAN+rVV10 relaxation, 3 runs (9 to 18 atoms): 19 to 116 s each on 16 vCPUs (AMD EPYC, Intel Xeon).", "r²SCAN+rVV10 single points, 13 runs (18 atoms): 89 to 1,446 s each on 16 vCPUs (AMD EPYC, Intel Xeon)."]}